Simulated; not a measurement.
{"formula": "NbCo2", "space_group": "Fd-3m", "property": "electric field gradients and quadrupole couplings", "method": {"name": "r²SCAN", "program": "dft", "known_error": "In our tests on 74 crystals, none a known magnet or with a U, 83 quadrupole couplings lay typically 10% from the measured ones, but small ones can be far off, and in four salts with nearly degenerate d orbitals Fe's Mössbauer splittings were mostly 1.6 to 3 times too large."}, "notes": ["The gradients are for atoms at rest. Vzz is the tensor's principal value of largest size. A coupling is the size of eQVzz/h, for the isotope's tabulated quadrupole moment Q (Stone, IAEA, INDC(NDS)-0833, 2021).", "The gradients are those of the magnetic state, whose order, uneven filling of the orbitals or slight distortion can give a site a gradient or an asymmetry that the structure's symmetry forbids. Where it makes a site's atoms differ, the largest is given. An NQR line leaves out the hyperfine field of that order, which would split it.", "The remaining notes are on the crystal's structure and ground state.", "r²SCAN puts the magnetic metals Cr, Fe and Co too low in energy beside many of their compounds, so one that has been made can seem unstable, most of all where that element is among its competing phases.", "r²SCAN can give a metal moments that are too large, or that the real one lacks, and can choose the wrong order."], "values": {"sites": {"Nb": {"Vzz_1e21_V_per_m2": 0.0}, "Co": {"Vzz_1e21_V_per_m2": -3.8, "asymmetry": 0.0, "Vzz_axis": "along ⟨111⟩", "isotope": "59Co", "quadrupole_coupling_size_MHz": 38.6, "highest_NQR_line_MHz": 8.27}}}, "structure": {"origin_choice": 2, "cell": {"a": 6.777}, "sites": [["Nb", "8a", 0.125, 0.125, 0.125], ["Co", "16d", 0.5, 0.5, 0.5]], "relaxed_in": "r²SCAN", "starting_structure": "a measured one from the Crystallography Open Database"}, "ground_state": {"method": "r²SCAN", "program": "dft", "energy_above_hull_meV_per_atom": 15, "magnetic_order": "ferromagnetic"}, "notes_on_the_results": {"notes": ["By Löwdin's projections, Co's d orbitals hold 7.74 electrons, and dxy + dx²−y² − (dxz + dyz)/2 − dz² is −0.03, with z along the axis of Vzz. These counts move charge from anions to cations, so they compare only between sites with like neighbours, and to about 0.03 electron. A positive imbalance makes Vzz more positive, but uneven p orbitals, which aren't counted, often outweigh it."]}, "run_times": {"this_property": ["r²SCAN single point with electric field gradients (6 atoms, 17×17×17 k-mesh, spin-polarised): 19 s on 16 vCPUs (AMD EPYC).", "r²SCAN single point with electric field gradients (6 atoms, 13×13×13 k-mesh, spin-polarised): 41 s on 4 vCPUs (AMD EPYC).", "r²SCAN single point (6 atoms, 11×11×11 k-mesh, spin-polarised): 16 s on 4 vCPUs (AMD EPYC).", "Together these used 8.9 vCPU-minutes."]}}